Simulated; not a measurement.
{"property": "how strain changes a hop's barrier", "host": "orthorhombic Si2N2O", "formula": "Si2N2O", "defect": "an interstitial Cu", "symbol": "Cu_i", "method": "Plane-wave PAW DFT, in a supercell of 160 sites with one k-point away from Γ, Gaussian smearing of 0.01 eV and no symmetry, at 0 K and without vibrations, dispersion or spin–orbit coupling. The starts are the lowest form and the highest saddle of the lowest path for long-range travel that a search with elastic bands had found in r²SCAN, without strain and with an older build. r²SCAN relaxed the atoms to 0.005 eV/Å without strain, and to 0.01 at each strain of the series. The saddle, to twice those forces, came from a minimum-mode search that tested its curvature and order once but not its ends, and was mostly followed by relaxations across that mode and our own Newton steps along it. HSE06 and PBEsol each moved the atoms again, without strain. Each method has its own lattice and elastic constants, and its cutoff's middle is 570 eV in r²SCAN, 510 eV in HSE06 and 510 eV in PBEsol. Each relaxed cell was searched for lower electronic states, with an open shell's net spin held. A strained one starts from the unstrained structure and magnetic order, so another form may come lower under strain. Dipoles come from the stress less the perfect supercell's, averaged over the defect's own symmetry.", "known_error": "This kind missed its check against measurements. The main methods missed five measured migration volumes, all small, by 93% of their mean size on average. Only one was in a host with a gap, germanium, where r²SCAN has the right sign but over twice the size. No saddle's anisotropy was checked. A migration volume can depend on the supercell's size, mostly in oxides and Ge. In r²SCAN a larger supercell changed 13 of 77 migration volumes by over 10% and 0.5 Å³, with a median of 19% among those. Ten of them were among the 32 in oxides, and two among the five in Ge.", "definitions": "Strain and stress are positive in tension. The conventional cell's a lies along x and its b in the plane of x and y, and tensors are listed as xx, yy, zz, yz, xz and xy. The elastic dipole is minus the formation energy's slope in the strain, with the atoms' chemical potentials fixed. The relaxation volume is that energy's slope in the pressure, where 1 Å³ is 6.24 meV/GPa. It's the crystal's change of volume at a fixed number of sites. An atom's listed neighbours are only its nearest, and may leave out bonds that are over about a tenth longer. The barrier is the saddle's energy over the lowest form's, which needn't lie beside it, and leaves out the defect's formation. The migration dipole is the saddle's less the mean over the lowest form's orientations, and a positive migration volume means that pressure raises the barrier. Under biaxial strain the crystal is a film on the named plane with a free face, and under uniaxial stress a bar along the named direction with free sides, both by linear elasticity.", "notes": ["This charge needn't be the stable one at a given Fermi level.", "Without strain, one such path runs only along one line, or any equivalent one, and the search found none as low that spreads further.", "All the methods share a supercell and k-point that needn't have the host's symmetry. Where an unpaired electron has nearly equal orbitals to choose from, that can pick one or turn the dipole."], "host_crystal": {"space_group": "Cmc2_1", "a_b_c_Å": {"r²SCAN": [8.885, 5.501, 4.856], "HSE06": [8.887, 5.506, 4.857], "PBEsol": [8.92, 5.517, 4.864]}, "volume_per_atom_Å3": {"r²SCAN": 11.87, "HSE06": 11.88, "PBEsol": 11.97}, "bulk_modulus_GPa": {"r²SCAN": 134, "HSE06": 143, "PBEsol": 123}, "elastic_constants_in_r²SCAN_GPa": {"C11": 322, "C12": 78, "C13": 51, "C22": 245, "C23": 31, "C33": 338, "C44": 144, "C55": 64, "C66": 79}, "band_gap_eV": {"r²SCAN": 5.63, "HSE06": 6.59, "PBEsol": 4.95}, "gap_under_pressure_meV_per_GPa": {"r²SCAN": 66.4, "HSE06": 57.8, "PBEsol": 64.8}}, "lowest_form": {"charge": 0, "net_spin_μB": 1, "structure_in_r²SCAN": {"point_group_within_0.04_Å": "m", "in_words": "One Cu lies between the sites, with 2 N at 2.43 Å, 2 O at 2.46 to 2.61 Å, 1 O at 2.83 Å and 2 Si at 2.86 Å. The largest moments, in μB, are 0.41 on Cu.", "nearest_atoms_Å": ["Cu 0.00 0.00 0.00", "N -1.94 -1.26 -0.75", "N 1.94 -1.26 -0.75", "O 0.00 -0.78 2.34", "O 0.00 2.59 -0.34", "O 0.00 -0.82 -2.71", "Si -2.86 0.00 0.03", "Si 2.86 0.00 0.03"]}, "Bader_charges_and_volumes_in_r²SCAN": "Cu +0.12 e and 17.5 Å³; the perfect host's N -2.41 e and 17.5 Å³; the perfect host's O -1.70 e and 17.9 Å³; the perfect host's Si +3.26 e and 3.0 Å³", "elastic_dipole_eV": {"r²SCAN": [4.0, 4.7, 5.2, -0.3, 0.0, 0.0], "HSE06": [4.8, 5.2, 5.5, -0.4, 0.0, 0.0], "PBEsol": [2.5, 2.9, 4.3, -0.2, 0.0, 0.0]}, "relaxation_volume_Å3": {"r²SCAN": 5.6, "HSE06": 5.8, "PBEsol": 4.2}}, "saddle": {"charge": 0, "net_spin_μB": 1, "structure_in_r²SCAN": {"point_group_within_0.04_Å": "m", "in_words": "One Cu lies between the sites, with 1 O at 2.24 Å, 2 N at 2.53 Å and 1 O at 2.59 Å. The host's other largest moves are O by 0.35 Å. The largest moments, in μB, are 0.40 on Cu.", "nearest_atoms_Å": ["Cu 0.00 0.00 0.00", "O 0.00 -2.18 0.49", "N 1.97 1.59 -0.05", "N -1.97 1.59 -0.06", "O -0.01 1.31 -2.24"]}, "Bader_charges_and_volumes_in_r²SCAN": "Cu +0.14 e and 17.9 Å³", "elastic_dipole_eV": {"r²SCAN": [6.0, 7.1, 3.2, -0.5, 0.0, 0.0], "HSE06": [6.2, 8.1, 3.7, -0.9, 0.0, 0.0], "PBEsol": [4.0, 4.5, 1.9, -0.1, 0.0, 0.0]}, "relaxation_volume_Å3": {"r²SCAN": 6.7, "HSE06": 6.9, "PBEsol": 4.6}}, "hop": {"largest_moves_between_its_ends": "Cu by (0.0, -1.6, -2.4) Å", "barrier_eV": {"r²SCAN": 0.28, "HSE06": 0.28, "PBEsol": 0.24}, "migration_dipole_eV": {"r²SCAN": [2.0, 2.4, -2.1, -0.5, 0.0, 0.0], "HSE06": [1.4, 2.9, -1.8, -0.9, 0.0, 0.0], "PBEsol": [1.5, 1.6, -2.5, -0.1, 0.0, 0.0]}, "migration_volume_Å3": {"r²SCAN": 1.1, "HSE06": 1.1, "PBEsol": 0.4}, "slopes_of_the_barrier": {"meV_per_%_of_biaxial_strain": {"(0 0 1)": {"r²SCAN": -49, "HSE06": -49, "PBEsol": -38}}, "meV_per_%_of_strain_under_uniaxial_stress": {"[1 0 0]": {"r²SCAN": -15, "HSE06": -7, "PBEsol": -13}}}, "classical_rates_with_an_assumed_prefactor_of_1e13_per_s": {"at_400_°C": {"log10_of_hops_per_s": {"r²SCAN": 10.9, "HSE06": 10.9, "PBEsol": 11.2}, "factor_at_1_GPa_of_pressure": {"r²SCAN": 0.89, "HSE06": 0.89, "PBEsol": 0.96}, "range_of_the_methods_in_decades": 0.3}}}, "agreement_of_the_methods": "Each of the defect's volumes and slopes has 3 methods. Of the 5 that aren't close to zero, they agree on every sign, and their range is a median 33% of the largest size.", "series_in_r²SCAN": {"hydrostatic_pressure": {"volume_change_%": [-1.5, 0.0, 1.5], "pressure_GPa": [1.95, 0.0, -2.08], "lowest_form": {"change_in_formation_energy_meV": [72, 0, -68], "mean_distance_from_Cu_to_its_2_nearest_N_Å": [2.382, 2.43, 2.476]}, "saddle": {"change_in_formation_energy_meV": [81, 0, -84], "mean_distance_from_Cu_to_its_1_nearest_O_Å": [2.301, 2.236, 2.226]}, "barrier_eV": [0.289, 0.28, 0.264]}, "biaxial_strain_on_(0 0 1)": {"strain_%": [-2.0, -1.0, 0.0, 1.0, 2.0], "stress_GPa": [-6.44, -3.37, 0.0, 3.68, 7.53], "volume_change_per_unit_strain": 1.76, "lowest_form": {"change_in_formation_energy_meV": [146, 74, 0, -74, -147], "mean_distance_from_Cu_to_its_2_nearest_N_Å": [2.287, 2.353, 2.43, 2.505, 2.575]}, "saddle": {"change_in_formation_energy_meV": [251, 123, 0, -121, -232], "mean_distance_from_Cu_to_its_1_nearest_O_Å": [2.34, 2.315, 2.236, 2.229, 2.231]}, "barrier_eV": [0.385, 0.329, 0.28, 0.233, 0.195]}, "uniaxial_stress_along_[1 0 0]": {"strain_%": [-1.0, 0.0, 1.0], "stress_GPa": [-2.91, 0.0, 2.94], "volume_change_per_unit_strain": 0.57, "lowest_form": {"change_in_formation_energy_meV": [16, 0, -22], "mean_distance_from_Cu_to_its_2_nearest_N_Å": [2.389, 2.43, 2.456]}, "saddle": {"change_in_formation_energy_meV": [34, 0, -35], "mean_distance_from_Cu_to_its_1_nearest_O_Å": [2.233, 2.236, 2.239]}, "barrier_eV": [0.298, 0.28, 0.267]}}, "run_times": ["r²SCAN relaxation and search for lower states of the perfect supercell, in the DFT code (160 atoms): 101 s on 8 vCPUs (AMD EPYC).", "r²SCAN relaxation and search for lower states, in the DFT code (161 atoms): 248 s on 8 vCPUs (AMD EPYC).", "r²SCAN relaxations and searches for lower states under strain of the perfect supercell, in the DFT code, 3 runs (160 atoms): 156 to 574 s each on 8 vCPUs (AMD EPYC).", "r²SCAN relaxations and searches for lower states under strain, in the DFT code (161 atoms): 1,981 s on 8 vCPUs (AMD EPYC).", "r²SCAN saddle search and search for lower states, in the DFT code (161 atoms): 1,777 s on 8 vCPUs (AMD EPYC).", "r²SCAN saddle searches and searches for lower states under strain, in the DFT code (161 atoms): 11,140 s on 8 vCPUs (Intel Xeon).", "HSE06 relaxation and search for lower states of the perfect supercell, in the DFT code (160 atoms): 24 s on one H200.", "HSE06 relaxation and search for lower states, in the DFT code (161 atoms): 27 s on one H100.", "HSE06 saddle search and search for lower states, in the DFT code (161 atoms): 41 s on one H100.", "PBEsol relaxation and search for lower states of the perfect supercell, in the DFT code (160 atoms): 53 s on 8 vCPUs (AMD EPYC).", "PBEsol relaxation and search for lower states, in the DFT code (161 atoms): 153 s on 8 vCPUs (AMD EPYC 9755).", "PBEsol saddle search and search for lower states, in the DFT code (161 atoms): 196 s on 8 vCPUs (AMD EPYC)."]}